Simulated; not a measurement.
{"material": "Ag(111) on MoSi-ended Mo₅Si₃(110) (W₅Si₃ structure)", "family": "metal films on silicides and a germanide", "design": {"metal": "Ag(111)", "substrate": "Mo5Si3(110):MoSi"}, "interface": "Ag(111) on MoSi-ended Mo₅Si₃(110) (W₅Si₃ structure)", "metal_structure": "fcc", "model": "A clean film on a clean face, at 0 K. It is strained to a common cell with at least six of its atoms to a layer, and never to a smaller one or a multiple of that, even where the two lattices match, so it usually meets the face at many different sites. The work of adhesion is the work to part them, or twice the metal's surface energy if that is less. The contact angle follows from it by the Young–Dupré equation.", "method": "r²SCAN+rVV10 with PAW at 450 eV, in the DFT code. The learned potential PET-MAD searched for the face's reconstruction and the film's placing, and DFT relaxed the lowest that it found, with the ceramic's lower half held and the film's outer layers rigid. There is no dipole correction. Each material's crystal and surface energy, and an insulator's band edges, were calculated once beforehand, and aren't among this design's timed runs.", "check_against_measurements": {"summary": "No measurement of wetting was found for these crystals, so the values are unchecked. On insulating oxides and halides, the same method's changes were 0.73 J/m² off, against 0.84 for predicting none.", "properties": {}}, "warnings": ["This face's ending names its highest atoms, or an ionic crystal's highest cation, which needn't make up its whole outer plane."], "work_of_adhesion_J_per_m2": 2.48, "work_to_part_J_per_m2": 2.67, "work_to_part_before_sides_relax_J_per_m2": 2.88, "work_to_part_by_PET_MAD_J_per_m2": 2.1, "given_back_as_sides_relax_J_per_m2": {"film": 0.15, "ceramic": 0.06}, "contact_angle_degrees": 0, "metal_surface_energy_J_per_m2": 1.24, "ceramic_surface_energy_mean_of_both_faces_J_per_m2": 2.82, "first_layer_above_highest_ceramic_atom_angstrom": 2.12, "first_layer_to_nearest_ceramic_atom": {"Ag–Mo": {"least_angstrom": 2.74, "mean_angstrom": 2.85, "film_atoms": 14, "film_atoms_near_the_least": 13, "near_means_within_angstrom": 0.35}, "Ag–Si": {"least_angstrom": 2.51, "mean_angstrom": 3.25, "film_atoms": 14, "film_atoms_near_the_least": 6, "near_means_within_angstrom": 0.35}}, "in_the_top_angstrom_of_a_cell_of_the_bare_face": "1 Si and 2 Mo", "area_angstrom2": 99.7, "film_principal_strains": [0.06, -0.0657], "angle_as_laid_between_film_shortest_in_plane_bond_and_face_shortest_repeat_degrees": 29.1, "k_mesh": [5, 2, 1], "crystals": ["Mo₅Si₃ is indexed in I4/mcm, with a = 9.626 Å, c = 4.884 Å, as DFT relaxed it. It started from the Crystallography Open Database's entry 1537674, which PET-MAD relaxed first."], "structure_relaxed_by_PET_MAD": {"cell_angstrom": [[1.649, -4.597, 0.0], [18.396, 9.194, 0.0], [0.0, 0.0, 32.889]], "elements": ["Mo", "Mo", "Mo", "Mo", "Mo", "Mo", "Si", "Si", "Si", "Mo", "Mo", "Mo", "Mo", "Mo", "Mo", "Mo", "Mo", "Mo", "Mo", "Mo", "Mo", "Si", "Si", "Si", "Si", "Si", "Si", "Mo", "Mo", "Mo", "Mo", "Mo", "Mo", "Si", "Si", "Si", "Mo", "Mo", "Mo", "Mo", "Mo", "Mo", "Si", "Si", "Si", "Si", "Si", "Si", "Mo", "Mo", "Mo", "Mo", "Mo", "Mo", "Si", "Si", "Si", "Mo", "Mo", "Mo", "Mo", "Mo", "Mo", "Mo", "Mo", "Mo", "Mo", "Mo", "Mo", "Si", "Si", "Si", "Si", "Si", "Si", "Mo", "Mo", "Mo", "Mo", "Mo", "Mo", "Si", "Si", "Si", "Mo", "Mo", "Mo", "Mo", "Mo", "Mo", "Si", "Si", "Si", "Si", "Si", "Si", "Ag", "Ag", "Ag", "Ag", "Ag", "Ag", "Ag", "Ag", "Ag", "Ag", "Ag", "Ag", "Ag", "Ag", "Ag", "Ag", "Ag", "Ag", "Ag", "Ag", "Ag", "Ag", "Ag", "Ag", "Ag", "Ag", "Ag", "Ag", "Ag", "Ag", "Ag", "Ag", "Ag", "Ag", "Ag", "Ag", "Ag", "Ag", "Ag", "Ag", "Ag", "Ag", "Ag", "Ag", "Ag", "Ag", "Ag", "Ag", "Ag", "Ag", "Ag", "Ag", "Ag", "Ag", "Ag", "Ag"], "positions_angstrom": [[11.718, 1.59, 17.93], [17.238, 6.188, 17.925], [4.37, 1.533, 17.977], [9.27, 0.726, 17.971], [14.802, 5.286, 17.924], [1.921, 0.679, 17.93], [9.678, 3.432, 18.031], [16.843, 3.438, 18.056], [3.964, -1.176, 18.011], [7.397, 2.647, 17.113], [14.616, 2.644, 17.059], [1.751, -1.968, 17.066], [11.874, 4.257, 17.068], [19.052, 4.251, 17.046], [6.242, -0.369, 17.11], [10.024, 2.305, 15.651], [15.599, 6.906, 15.649], [4.428, -2.297, 15.659], [9.207, 4.582, 15.663], [16.426, 4.582, 15.647], [3.612, -0.017, 15.65], [12.61, 1.929, 15.65], [18.177, 6.522, 15.648], [5.377, 1.924, 15.727], [8.258, 0.363, 15.724], [13.848, 4.969, 15.652], [1.025, 0.364, 15.651], [11.867, 4.253, 14.327], [19.096, 4.256, 14.32], [6.287, -0.344, 14.37], [7.348, 2.631, 14.371], [14.582, 2.635, 14.324], [1.768, -1.961, 14.326], [9.602, 3.443, 13.365], [16.84, 3.443, 13.358], [4.035, -1.156, 13.363], [9.157, 0.686, 13.296], [14.743, 5.286, 13.264], [1.93, 0.69, 13.265], [11.709, 1.601, 13.268], [17.292, 6.201, 13.263], [4.484, 1.603, 13.296], [13.222, 3.448, 12.259], [0.411, -1.148, 12.258], [7.641, -1.15, 12.278], [12.399, 5.747, 12.258], [1.236, -3.445, 12.257], [6.819, 1.15, 12.278], [10.887, 3.906, 11.251], [18.118, 3.906, 11.251], [5.305, -0.691, 11.251], [8.334, 2.99, 11.251], [15.565, 2.99, 11.251], [2.751, -1.607, 11.251], [10.435, 1.149, 11.127], [16.017, 5.746, 11.127], [3.203, 1.149, 11.127], [8.165, 0.335, 10.202], [13.747, 4.931, 10.202], [0.934, 0.335, 10.202], [12.705, 1.964, 10.202], [18.287, 6.56, 10.202], [5.474, 1.964, 10.202], [10.842, 0.014, 8.844], [16.424, 4.611, 8.844], [3.611, 0.014, 8.844], [10.028, 2.284, 8.844], [15.61, 6.881, 8.844], [4.446, -2.312, 8.844], [11.753, 4.216, 8.858], [18.984, 4.216, 8.858], [6.171, -0.381, 8.858], [7.468, 2.679, 8.858], [14.699, 2.679, 8.858], [1.886, -1.918, 8.858], [12.659, 1.947, 7.512], [18.242, 6.544, 7.512], [5.428, 1.947, 7.512], [8.211, 0.352, 7.512], [13.794, 4.948, 7.512], [0.98, 0.352, 7.512], [10.436, 1.149, 6.442], [16.018, 5.746, 6.442], [3.204, 1.149, 6.442], [8.347, 2.994, 6.526], [15.578, 2.994, 6.526], [2.764, -1.603, 6.526], [10.875, 3.901, 6.526], [18.106, 3.901, 6.526], [5.292, -0.696, 6.526], [12.402, 5.746, 5.5], [1.237, -3.448, 5.5], [6.819, 1.149, 5.5], [13.226, 3.448, 5.5], [0.412, -1.149, 5.5], [7.644, -1.149, 5.5], [4.263, -6.851, 20.173], [1.981, -5.527, 19.646], [6.931, -5.484, 20.155], [4.764, -3.887, 20.458], [9.438, -4.249, 20.273], [7.42, -2.522, 20.298], [12.127, -2.914, 20.441], [9.935, -1.314, 20.175], [14.883, -1.354, 19.669], [12.617, 0.009, 20.205], [17.434, -0.263, 20.379], [15.116, 1.42, 20.276], [20.173, 0.894, 20.321], [17.854, 2.55, 20.376], [2.939, -3.927, 22.57], [2.531, -6.794, 22.578], [5.654, -2.513, 22.685], [5.121, -5.555, 22.676], [8.275, -1.218, 22.668], [7.739, -4.214, 22.64], [10.877, 0.037, 22.666], [10.379, -2.889, 22.665], [13.473, 1.39, 22.587], [13.051, -1.526, 22.658], [16.115, 2.66, 22.691], [15.616, -0.284, 22.574], [18.767, 3.971, 22.673], [18.311, 1.044, 22.721], [3.433, -5.498, 25.036], [1.294, -3.857, 25.036], [6.061, -4.185, 25.036], [3.922, -2.543, 25.036], [8.689, -2.872, 25.036], [6.55, -1.23, 25.036], [11.317, -1.558, 25.036], [9.178, 0.083, 25.036], [13.945, -0.245, 25.036], [11.806, 1.397, 25.036], [16.573, 1.068, 25.036], [14.434, 2.71, 25.036], [19.201, 2.382, 25.036], [17.062, 4.023, 25.036], [3.982, -7.031, 27.389], [1.844, -5.389, 27.389], [6.61, -5.717, 27.389], [4.472, -4.076, 27.389], [9.238, -4.404, 27.389], [7.1, -2.762, 27.389], [11.866, -3.091, 27.389], [9.728, -1.449, 27.389], [14.494, -1.777, 27.389], [12.356, -0.136, 27.389], [17.122, -0.464, 27.389], [14.984, 1.178, 27.389], [19.75, 0.849, 27.389], [17.612, 2.491, 27.389]]}, "structure_relaxed_by_DFT": {"cell_angstrom": [[1.649, -4.597, 0.0], [18.396, 9.194, 0.0], [0.0, 0.0, 32.889]], "elements": ["Mo", "Mo", "Mo", "Mo", "Mo", "Mo", "Si", "Si", "Si", "Mo", "Mo", "Mo", "Mo", "Mo", "Mo", "Mo", "Mo", "Mo", "Mo", "Mo", "Mo", "Si", "Si", "Si", "Si", "Si", "Si", "Mo", "Mo", "Mo", "Mo", "Mo", "Mo", "Si", "Si", "Si", "Mo", "Mo", "Mo", "Mo", "Mo", "Mo", "Si", "Si", "Si", "Si", "Si", "Si", "Mo", "Mo", "Mo", "Mo", "Mo", "Mo", "Si", "Si", "Si", "Mo", "Mo", "Mo", "Mo", "Mo", "Mo", "Mo", "Mo", "Mo", "Mo", "Mo", "Mo", "Si", "Si", "Si", "Si", "Si", "Si", "Mo", "Mo", "Mo", "Mo", "Mo", "Mo", "Si", "Si", "Si", "Mo", "Mo", "Mo", "Mo", "Mo", "Mo", "Si", "Si", "Si", "Si", "Si", "Si", "Ag", "Ag", "Ag", "Ag", "Ag", "Ag", "Ag", "Ag", "Ag", "Ag", "Ag", "Ag", "Ag", "Ag", "Ag", "Ag", "Ag", "Ag", "Ag", "Ag", "Ag", "Ag", "Ag", "Ag", "Ag", "Ag", "Ag", "Ag", "Ag", "Ag", "Ag", "Ag", "Ag", "Ag", "Ag", "Ag", "Ag", "Ag", "Ag", "Ag", "Ag", "Ag", "Ag", "Ag", "Ag", "Ag", "Ag", "Ag", "Ag", "Ag", "Ag", "Ag", "Ag", "Ag", "Ag", "Ag"], "positions_angstrom": [[11.728, 1.613, 17.893], [17.227, 6.188, 17.883], [4.338, 1.523, 17.941], [9.307, 0.76, 17.935], [14.808, 5.32, 17.882], [1.917, 0.678, 17.894], [9.697, 3.464, 17.99], [16.838, 3.453, 18.012], [3.941, -1.183, 17.972], [7.4, 2.651, 17.074], [14.607, 2.631, 17.02], [1.722, -1.981, 17.036], [11.91, 4.276, 17.036], [19.071, 4.265, 17.017], [6.24, -0.364, 17.072], [10.034, 2.31, 15.631], [15.604, 6.909, 15.618], [4.416, -2.3, 15.631], [9.22, 4.587, 15.635], [16.425, 4.582, 15.618], [3.604, -0.021, 15.628], [12.605, 1.925, 15.616], [18.162, 6.515, 15.613], [5.357, 1.922, 15.708], [8.279, 0.366, 15.706], [13.866, 4.976, 15.615], [1.031, 0.366, 15.617], [11.866, 4.256, 14.324], [19.09, 4.259, 14.315], [6.283, -0.344, 14.384], [7.354, 2.635, 14.385], [14.59, 2.636, 14.317], [1.77, -1.962, 14.324], [9.604, 3.448, 13.364], [16.84, 3.448, 13.355], [4.034, -1.154, 13.362], [9.142, 0.685, 13.288], [14.732, 5.283, 13.245], [1.919, 0.686, 13.243], [11.717, 1.609, 13.244], [17.3, 6.209, 13.244], [4.497, 1.609, 13.287], [13.225, 3.446, 12.253], [0.413, -1.149, 12.253], [7.644, -1.151, 12.278], [12.4, 5.744, 12.252], [1.238, -3.447, 12.251], [6.819, 1.148, 12.278], [10.887, 3.906, 11.251], [18.118, 3.906, 11.251], [5.305, -0.691, 11.251], [8.334, 2.99, 11.251], [15.565, 2.99, 11.251], [2.751, -1.607, 11.251], [10.435, 1.149, 11.127], [16.017, 5.746, 11.127], [3.203, 1.149, 11.127], [8.165, 0.335, 10.202], [13.747, 4.931, 10.202], [0.934, 0.335, 10.202], [12.705, 1.964, 10.202], [18.287, 6.56, 10.202], [5.474, 1.964, 10.202], [10.842, 0.014, 8.844], [16.424, 4.611, 8.844], [3.611, 0.014, 8.844], [10.028, 2.284, 8.844], [15.61, 6.881, 8.844], [4.446, -2.312, 8.844], [11.753, 4.216, 8.858], [18.984, 4.216, 8.858], [6.171, -0.381, 8.858], [7.468, 2.679, 8.858], [14.699, 2.679, 8.858], [1.886, -1.918, 8.858], [12.659, 1.947, 7.512], [18.242, 6.544, 7.512], [5.428, 1.947, 7.512], [8.211, 0.352, 7.512], [13.794, 4.948, 7.512], [0.98, 0.352, 7.512], [10.436, 1.149, 6.442], [16.018, 5.746, 6.442], [3.204, 1.149, 6.442], [8.347, 2.994, 6.526], [15.578, 2.994, 6.526], [2.764, -1.603, 6.526], [10.875, 3.901, 6.526], [18.106, 3.901, 6.526], [5.292, -0.696, 6.526], [12.402, 5.746, 5.5], [1.237, -3.448, 5.5], [6.819, 1.149, 5.5], [13.226, 3.448, 5.5], [0.412, -1.149, 5.5], [7.644, -1.149, 5.5], [4.276, -6.871, 20.107], [2.005, -5.539, 19.6], [6.935, -5.509, 20.07], [4.777, -3.899, 20.392], [9.427, -4.281, 20.17], [7.446, -2.527, 20.206], [12.138, -2.925, 20.378], [9.947, -1.325, 20.086], [14.9, -1.319, 19.591], [12.629, 0.014, 20.136], [17.45, -0.247, 20.306], [15.112, 1.442, 20.23], [20.191, 0.886, 20.246], [17.867, 2.552, 20.308], [2.952, -3.941, 22.491], [2.545, -6.811, 22.498], [5.676, -2.517, 22.584], [5.132, -5.571, 22.582], [8.284, -1.232, 22.574], [7.744, -4.231, 22.542], [10.887, 0.008, 22.566], [10.38, -2.912, 22.557], [13.488, 1.364, 22.532], [13.066, -1.548, 22.563], [16.138, 2.658, 22.604], [15.631, -0.308, 22.476], [18.782, 3.957, 22.579], [18.332, 1.036, 22.624], [3.424, -5.486, 24.91], [1.285, -3.845, 24.91], [6.052, -4.173, 24.91], [3.913, -2.531, 24.91], [8.68, -2.86, 24.91], [6.541, -1.218, 24.91], [11.308, -1.546, 24.91], [9.169, 0.096, 24.91], [13.936, -0.233, 24.91], [11.797, 1.409, 24.91], [16.564, 1.08, 24.91], [14.425, 2.722, 24.91], [19.192, 2.394, 24.91], [17.054, 4.036, 24.91], [3.973, -7.019, 27.262], [1.835, -5.377, 27.262], [6.601, -5.705, 27.262], [4.463, -4.064, 27.262], [9.23, -4.392, 27.262], [7.091, -2.75, 27.262], [11.858, -3.078, 27.262], [9.719, -1.437, 27.262], [14.486, -1.765, 27.262], [12.347, -0.123, 27.262], [17.114, -0.452, 27.262], [14.975, 1.19, 27.262], [19.742, 0.862, 27.262], [17.603, 2.503, 27.262]]}, "work_of_adhesion_is_capped": "The calculated work to part is larger than the metal's own work of cohesion, so the work of adhesion is the latter. The work to part is the interface's, and a margin of under about 0.1 J/m² doesn't settle which would break first.", "run_times": ["search of a film's placings with PET-MAD (152 atoms): 144 s on 16 vCPUs (AMD EPYC).", "r²SCAN+rVV10 relaxation of a slab, 5 runs (56 to 152 atoms): 88 to 637 s each on 16 vCPUs (AMD EPYC, Intel Xeon)."]}